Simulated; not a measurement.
{"property": "formation energy and charge levels of a defect in a 2D semiconductor or insulator", "host": "monolayer MoS₂ (2H) under 4% biaxial tension", "formula": "MoS2", "defect": "W on a site of Mo", "symbol": "W_Mo", "series": ["Atoms on a site of Mo, in monolayer MoS₂ under 4% biaxial tension, with what is put in changing", "W_Mo in monolayer MoS₂, with the biaxial strain changing"], "method": "Plane-wave PAW DFT in our DFT code, on a free-standing monolayer that repeats only in its plane, with no symmetry and no vibrations. r²SCAN+rVV10 made 50 rough relaxations in a cell of 48 sites at one k-point, from different sites, remade bonds, random moves and net spins, and from the lowest neutral shapes among 120 relaxations in the learned potential PET-MAD and in another. r²SCAN+rVV10 relaxed the lowest few at each charge in the main cell of 108 sites at Γ, and HSE06, which has no dispersion here, relaxed the lowest few of those, and each charge's shape at the next. r²SCAN+rVV10 also tried HSE06's lowest. rev-vdW-DF2 relaxed only r²SCAN+rVV10's lowest, or failing that HSE06's. Each of these three functionals has its own lattice, which is strained and held. Forces were brought under 0.025 eV/Å. The charges from −2 to +2 were tried. The screened hybrid is a single point on HSE06's structure. It is r²SCAN with a share of exact exchange that follows the sheet's calculated screening, from 5% at short range to 100% at long range. Spin–orbit coupling is only in the values that name it, which are single points with any moment along the normal. Each listed charge's lowest state in the main cell was tested by our DFT code's search for lower electronic states. A charged cell is corrected to a lone defect by our own form of the dielectric-slab correction (after Komsa and others, Phys. Rev. X 4, 031044), with r²SCAN+rVV10's static polarisabilities and the far atoms' potentials.", "lab_check_and_known_error": "This kind missed its lab check for levels, sites and ionisation energies, and passed it for the type of doping. The levels were measured by tunnelling in Mo and W dichalcogenides on substrates, while these sheets are free, and are themselves uncertain by 0.1 to 0.35 eV. With spin–orbit shifts added, HSE06's one-electron levels missed 21 measured depths by 0.30 eV on average (14% of the gap, against a mark of 10%), mostly by being shallower, and ordered 87% of clearly different pairs rightly. Its charge transition levels missed 12 by 0.29 eV (15%), the screened hybrid's by 0.27 (14%), and both ordered only 55% rightly. HSE06 had the measured type of doping in 24 of 26 cases, and the site, shape or spin in 10 of 14, some of them measured on thicker crystals, and two hosts' ionisation energies missed by 3% on average. Before doubtful measurements were set aside those were 25 of 29, 10 of 15 and, for three hosts, 6%. No formation energy was checked against a measurement. In r²SCAN+rVV10, and mostly in Mo and W dichalcogenides, a cell about twice as large moved formation energies and levels by 0.02 eV on average (under 1% of the mean energy or gap), though a shallow carrier's can move by 0.2. In that functional VASP repeated 49 formation energies to 0.02 eV on average (0.7% of their mean size), and 99 levels to under 0.01 eV (0.3% of the gap). In 59 cases from across this kind, a search with three times the starts found an HSE06 state that was over 0.1 eV lower (4% of a typical gap) at 10 of 195 charges, by up to 0.85 eV, though at none in a Mo or W dichalcogenide.", "definitions": "A defect counts as named while its guests stay near their sites and no other atom leaves its own by most of a bond. Other defects of the same atoms, such as swaps, weren't searched in full. Charge transition levels are thermodynamic, between the lowest shapes and spins found at each charge, and include the weakly screened energy of charging a sheet in vacuum. Of the band gaps, only the screened hybrid's and G₀W₀'s have that energy too, so a level just beyond another method's edge (a negative depth) can be inside a free sheet's gap. The screened hybrid's depths can be a few tenths of an eV too large, as its gap is mostly wider than G₀W₀'s and lacks spin–orbit coupling. A substrate or a dielectric would narrow the gap, and make donors and acceptors shallower. A carrier spreads over the cell if its mean weight on the outer half of the atoms is over 60% of that on all. A charge that is only such a carrier isn't counted, and a method that doesn't hold a charge has no value for its levels. A defect that is positive at mid-gap acts as a donor, and one that is negative as an acceptor, while a neutral one may still be a deep trap. There two charges are given where a level lies within 0.1 eV, and a neutral defect's spread carrier counts as given up. The screening length is 2π times the in-plane polarisability. One-electron levels are Kohn–Sham eigenvalues above that method's valence band, aligned by the far atoms with no charge correction. They're among the ten bands on either side of the last filled one, less those that spread over the cell. Without spin or spin–orbit coupling each holds two electrons. HSE06's solid reservoirs have r²SCAN+rVV10's cells, which are scaled to its own minimum unless they hold layers, chains or molecules. In a limit that is rich in one of the host's elements, the monolayer sets the other's, and no further compound is considered. A method in which the monolayer is unstable against its elements has no such limits. Heights count from the bent sheet, and nearest atoms are in Å from the defect's middle, with z along the normal. Moments are Hirshfeld's. A small v is a vacancy.", "notes": ["At the charge +2, r²SCAN+rVV10 didn't hold a further hole at the defect.", "At the charge +1, r²SCAN+rVV10 didn't hold a further hole at the defect.", "At the charge -1, r²SCAN+rVV10 didn't hold a further electron at the defect.", "At the charge -2, r²SCAN+rVV10 didn't hold a further electron at the defect."], "host_values": {"lattice_constants_Å": {"HSE06": [3.276], "r²SCAN+rVV10": [3.299], "rev-vdW-DF2": [3.297]}, "bonds_in_HSE06_Å": {"Mo–S": [2.42]}, "band_gap_eV": {"HSE06": 1.29, "screened hybrid": 1.76, "r²SCAN+rVV10": 0.88, "rev-vdW-DF2": 0.9, "r²SCAN+rVV10 with spin–orbit coupling": 0.88}, "valence_band_from_the_vacuum_eV": {"HSE06": -6.16, "screened hybrid": -6.36, "r²SCAN+rVV10": -5.9, "rev-vdW-DF2": -5.94, "r²SCAN+rVV10 with spin–orbit coupling": -5.9}, "static_screening_length_in_r²SCAN+rVV10_Å": 46.4, "formation_energy_eV_per_formula_unit": {"HSE06": -2.77, "r²SCAN+rVV10": -2.63, "rev-vdW-DF2": -2.54}}, "formation_energy_when_neutral_eV": {"from bcc W and bcc Mo": {"HSE06": 0.13, "r²SCAN+rVV10": 0.21, "rev-vdW-DF2": 0.16}, "on the two limits": "They are lower bounds, since a guest's own compounds with the host's elements may form first, which can raise them by several eV.", "Mo-rich, with W from bcc W": {"HSE06": 0.13, "r²SCAN+rVV10": 0.21, "rev-vdW-DF2": 0.16}, "S-rich, with W from bcc W": {"HSE06": -2.64, "r²SCAN+rVV10": -2.42, "rev-vdW-DF2": -2.38}}, "charge_with_the_Fermi_level_at_mid_gap": {"HSE06": "0", "screened hybrid": "0", "r²SCAN+rVV10": "0", "rev-vdW-DF2": "0"}, "charges_stable_within_the_gap": {"HSE06": [0], "screened hybrid": [0]}, "charge_transition_levels": [], "agreement_of_the_methods": "HSE06, r²SCAN+rVV10 and rev-vdW-DF2 agree on the sign of the formation energy from the elements, and span 0.08 eV, or 38% of the largest. HSE06, screened hybrid, r²SCAN+rVV10 and rev-vdW-DF2 agree on its charge at mid-gap.", "states": [{"charge": 0, "method": "HSE06", "net_spin_μB": 0, "structure": "One W lies on a site of Mo, with 6 S at 2.42 Å and 6 Mo at 3.28 Å.", "Bader_charges_e": ["W +1.56"], "one_electron_levels_in_the_gap_eV": {"HSE06": [], "r²SCAN+rVV10 with spin–orbit coupling": []}, "nearest_atoms": ["W 0.00 0.00 0.00", "S 0.00 1.89 1.51", "S 0.00 1.89 -1.51", "S 1.63 -0.94 1.51", "S 1.64 -0.94 -1.51", "S -1.64 -0.94 1.51", "S -1.63 -0.94 -1.51", "Mo -1.65 2.84 0.00", "Mo 1.63 -2.84 0.00", "Mo 3.28 0.01 0.00", "Mo 1.65 2.84 0.00", "Mo -3.28 0.01 0.00", "Mo -1.63 -2.84 0.00"]}], "run_times": ["r²SCAN+rVV10 single point in our DFT code (48 atoms): 20 s on 4 vCPUs (AMD EPYC).", "r²SCAN+rVV10 rough relaxations of the search, up to eight in turn, in our DFT code, 13 runs (48 atoms): 40 to 876 s each on 4 vCPUs (AMD EPYC 9755).", "relaxations with a learned potential, and not DFT (48 atoms): 9 s on one shared H100.", "relaxations with the learned potential PET-MAD, and not DFT (48 atoms): 70 s on 16 vCPUs (Intel Xeon).", "r²SCAN+rVV10 single point in our DFT code, 3 runs (108 atoms): 23 to 82 s each on 16 vCPUs (AMD EPYC, Intel Xeon Platinum 8259CL).", "r²SCAN+rVV10 relaxation in our DFT code, 5 runs (108 atoms): 60 to 180 s each on 16 vCPUs (AMD EPYC 9755, Intel Xeon 6975P-C).", "HSE06 single point in our DFT code (108 atoms): 11 s on one H200.", "HSE06 relaxation in our DFT code (108 atoms): 27 s on one H100.", "HSE06 search for a lower electronic state in our DFT code (108 atoms): 46 s on one H100.", "r²SCAN+rVV10 search for a lower electronic state in our DFT code (108 atoms): 335 s on 16 vCPUs (Intel Xeon 6975P-C).", "screened hybrid single point in our DFT code (108 atoms): 22 s on one H200.", "screened hybrid single point with a search for a lower electronic state in our DFT code (108 atoms): 40 s on one H100.", "rev-vdW-DF2 single point in our DFT code (108 atoms): 31 s on 16 vCPUs (AMD EPYC).", "rev-vdW-DF2 relaxation with a search for a lower electronic state in our DFT code (108 atoms): 59 s on 16 vCPUs (Intel Xeon 6975P-C).", "r²SCAN+rVV10 spin–orbit single point in our DFT code (108 atoms): 16 s on one H200.", "r²SCAN+rVV10 spin–orbit single point with a search for a lower electronic state in our DFT code (108 atoms): 19 s on one H100."]}